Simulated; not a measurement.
{"film": "amorphous In–Ga oxide (In:Ga = 3:1)", "defect": "one added H", "method": "Plane-wave PAW DFT in VASP 6.6.1, with the potentials In_d, Ga_d_GW, Zn, O and H, at 450 eV, in a periodic amorphous cell of about 72 metal atoms, made self-consistent at the one k-point (¼, ¼, ¼). Each run begins with a rough one in PBEsol, which in a charged cell gives a BRMIX warning, as it starts from neutral atoms. Every run is a single point at a structure that r²SCAN relaxed in our DFT code, in a cell that a learned potential had quenched. A defect's structure is a minimum from a search about one site. It needn't be the lowest there, nor its charge the stable one. The cell has one defect for about 100 O, and a uniform background cancels any charge. Its O are matched to the perfect film's by the least movement, which also names any vacant site, and a distance from the defect is from the nearest of that site and its H. r²SCAN and LAK are meta-GGAs, and HSE06 is a screened hybrid. A shift is a core electron's binding energy, as XPS sees it, less its element's mean in the perfect cell. An initial-state shift has no hole, and is that of the depth of r²SCAN's 1s level, for the metals too. A shift with the hole comes from the cost in total energy of taking an electron from one atom's O 1s, In 3d, Ga 2p or Zn 2p shell and out of the cell, while the valence electrons relax, without spin, and the atoms and the other core electrons are held. That cost less the 1s level's depth is set against its mean over eight O, or two atoms of that metal, drawn at random from the perfect cell, and the difference is added to the initial-state shift. A defect's cell is aligned with the perfect one on the levels of the half of the atoms that lie furthest from the defect. The atoms described are any hydroxyl's O, the nearest metal to any H on metal and, where electrons are trapped, the nearby metal or pair of metals whose spheres gain most s electrons in r²SCAN. Beside an H, those must also match the metals that hold the electrons in our DFT code. If that leaves no O or no metal, the most changed one is added, which is that within 4 Å whose 1s level the defect moves most, up or down. In, Ga and Zn count as bonded to O within 2.65, 2.35 and 2.5 Å, and to H within 2.45, 2.2 and 2.25, and H to O within 1.3.", "film's_making": "The film is modelled by 8 cubic, periodic and stoichiometric cells of 180 atoms, with no surface and no hydrogen of their own. A learned potential cooled each from a melt, at 10 K/ps from 1,900 to 700 K, at no pressure. r²SCAN relaxed the cells to zero pressure, though a cube keeps a shear stress of about 1 GPa, and aged them: it put a vacancy (neutral, and +2) or a proton at each O, or a hydride beside each metal atom, relaxed, undid that and relaxed again, and kept any form that was over 0.04 eV lower with no O–O or metal–metal bond. A wider search can still find lower ones. A sputtered or ALD film isn't made so, and its structure may differ.", "known_errors": "An initial-state shift can have the wrong sign beside a defect: in our first 450 or so defects, r²SCAN's hole added 0.4 to 1.0 eV at a hydroxyl, and took 0.3 to 1.0 eV from a metal with trapped electrons, 0.2 ± 0.1 from a hydride's metal and 0.1 ± 0.2 from an O beside a vacancy. Beside a charged defect that was alone, with no free carriers, the shifts would be roughly 0.2 eV higher for each positive charge and lower for each negative one, which can be 100% of them, and that isn't added. The few drawn atoms leave the zero of the shifts with a hole unsure by about 0.04 eV, or 8% of a shift of 0.5 eV. In five defects' cells, a cutoff of 600 eV or four k-points moved r²SCAN's shifts by at most 0.01 eV, or 2% of their mean size. Between gases, such shifts were within about 5% of those of PySCF with all electrons, though each metal had only two or three gases. No larger cell was tried, and no second code has repeated a film.", "lab_check": "Against hydroxyls' measured O 1s shifts in eight crystalline hydroxides and oxyhydroxides, r²SCAN's were 14% (0.16 eV) off on average, mostly too small, which passes our bar of 25%. LAK's and HSE06's were 12% off. In amorphous InGaZnO₄, ZnGa₂O₄ and ZnAl₂O₄, seven separations of O 1s from a metal's line, less the same in that metal's own oxide, were 92% (0.23 eV) off in r²SCAN, which misses that bar, though the sources themselves scatter by 0.1 to 0.3 eV. The shifts of metal–metal bonds in GaSe and InSe had the right sign and were 33% too small, but are too few for a test. No shift at a vacancy or a hydride was checked.", "series": "XPS shifts: added H atoms in amorphous In–Ga oxide (In:Ga = 3:1)", "cell": {"name": "cell 5, site 78", "atoms_with_no_defect": "In54 Ga18 O108", "side_Å": 13.21, "film's_density_g/cm³": 6.51}, "charge": "−1", "hydrogen_is": "H on metal", "atoms_within_4_Å_of_the_defect_or_described_below,_by_their_numbers_in_this_cell,_xyz_in_Å": "H 180: 0.00 0.00 0.00; In 2: 0.66 0.83 -1.51; In 38: 1.35 -1.51 0.71; In 7: -1.63 -1.42 -0.79; O 150: -2.30 0.20 0.38; O 149: 2.41 0.14 -0.42; O 78: 0.16 -0.98 2.35; O 154: -0.79 -0.51 -2.51; O 138: 0.16 -2.52 -0.89; In 41: -1.55 0.59 2.28; O 97: -1.05 2.33 -1.77; O 169: 1.14 2.92 -0.04; O 113: 0.29 1.50 2.76; In 19: -2.94 1.72 -0.88; O 85: 1.87 -0.61 -2.98; O 146: 2.84 -0.52 2.26; O 156: -2.11 -2.96 0.67; In 11: -1.20 -2.55 2.49; O 87: 2.86 -2.58 -0.10; Ga 67: 1.28 0.04 3.63; In 52: 1.44 3.00 2.08; O 89: 1.60 2.15 -2.94", "about_this_form": ["This form came from a search for H on metal, which usually isn't the lowest at this charge: in r²SCAN a hydroxyl beside a metal–metal bond is often lower."], "atoms": [{"line": "O 1s of atom 150", "is": "the most changed O within 4 Å", "neighbours_(and_how_many_O_each_metal_has)": "In at 2.07 Å (5 O), In at 2.08 Å (5 O), In at 2.11 Å (5 O)", "from_the_defect_Å": 2.34, "in_the_perfect_film": "In at 2.10 Å (5 O), In at 2.19 Å (5 O), In at 2.21 Å (6 O), In at 2.46 Å (6 O)", "moved_from_there_Å": 1.0, "initial-state_shift_in_r²SCAN_eV": -0.06, "of_which_the_change_from_the_perfect_film_eV": -0.56, "shift_with_the_hole_eV": {"r²SCAN": -0.16, "LAK": -0.17, "HSE06": -0.16}}, {"line": "In 3d of atom 2", "is": "the nearest metal to an H on metal", "neighbours": "O at 2.16, 2.18, 2.21, 2.29, 2.39 and 2.60 Å; H at 1.84 Å; nearest metal In at 3.28 Å", "from_the_defect_Å": 1.84, "in_the_perfect_film": "O at 2.10, 2.14, 2.21, 2.22, 2.35 and 2.46 Å; nearest metal In at 3.27 Å", "moved_from_there_Å": 0.29, "initial-state_shift_in_r²SCAN_eV": 0.17, "of_which_the_change_from_the_perfect_film_eV": -0.22, "shift_with_the_hole_eV": {"r²SCAN": 0.0, "LAK": 0.01, "HSE06": -0.03}}], "other_atoms_within_4_Å": {"columns": "the atom (and its neighbours), its distance from the defect in Å, its initial-state shift in r²SCAN, and the change in that from the perfect film, in eV", "rows": ["In 38 (6 O and 1 H, was 6 O) 2.15 -0.14 0.08", "In 7 (5 O and 1 H, was 6 O) 2.30 -0.19 0.01", "O 149 (In4) 2.45 -0.33 -0.46", "O 78 (In3Ga) 2.55 0.04 -0.14", "O 154 (In4) 2.68 -0.21 -0.10", "O 138 (In3) 2.68 -0.67 -0.12", "In 41 (5 O) 2.82 0.23 -0.01", "O 97 (In4) 3.11 0.18 -0.10", "O 169 (In4) 3.14 0.13 -0.30", "O 113 (In2Ga) 3.16 -0.03 0.03", "In 19 (5 O) 3.52 -0.24 -0.31", "O 85 (In4, was In3) 3.57 -0.09 0.32", "O 146 (In2Ga2) 3.67 0.14 -0.07", "O 156 (In4, was In3) 3.70 -0.15 0.13", "In 11 (5 O) 3.76 -0.18 -0.15", "O 87 (In3) 3.85 -0.66 -0.17", "Ga 67 (6 O) 3.85 -0.08 0.01", "In 52 (4 O) 3.92 0.38 -0.04", "O 89 (In4) 3.97 0.51 0.05"]}, "initial-state_shifts_in_r²SCAN_of_the_cell's_108_O": {"mean_change_from_the_perfect_film_of_the_13_within_4_Å_eV": -0.12, "greatest_eV": {"here": 0.77, "at_the_same_sites_in_the_perfect_film": 0.96}, "number_over_+0.8_eV": {"here": 0, "at_the_same_sites_in_the_perfect_film": 1}}, "rough_addition_to_the_shifts_beside_the_defect_if_it_were_alone,_with_no_background_or_free_carriers,_as_a_point_charge_in_the_film's_calculated_static_permittivity_eV": -0.17, "mean_seconds_for_one_hole_on_16_vCPUs,_with_the_last_two_starting_from_r²SCAN's_orbitals": {"the start in PBEsol": 340, "r²SCAN": 708, "LAK": 858, "HSE06": 3348}, "run_times": ["r²SCAN ground state, with core levels and field gradients, in VASP, 2 runs (180 to 181 atoms): 562 to 593 s each on 16 vCPUs (AMD EPYC, Intel Xeon).", "single points with a core hole in r²SCAN, then LAK, then HSE06, in VASP, 2 runs (181 atoms): 5,009 to 5,505 s each on 16 vCPUs (AMD EPYC).", "LAK ground state, with core levels and field gradients, in VASP (181 atoms): 857 s on 16 vCPUs (AMD EPYC).", "HSE06 ground state, with core levels and field gradients, in VASP (181 atoms): 2,483 s on 16 vCPUs (Intel Xeon)."]}